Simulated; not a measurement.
{"formula": "ScTa2O6", "space_group": "P321", "property": "relaxed structure and formation energy", "method": {"name": "r²SCAN", "program": "dft", "known_error": "On oxides and halides in our tests, it missed measured formation enthalpies by 0.07 eV per atom and volumes by 1% on average. Its competing phases and elements may have used any of our builds. Put on one zero, their energies agreed within 0.13 meV per atom in nine of ten, but about one magnetic run in fifty ended in another state."}, "notes": ["A learned potential took the relaxation's first steps, and DFT finished it. No distortion of lower symmetry was looked for, except any that an order of spins or orbitals brings, so the crystal may be unstable against one.", "The values with spin–orbit coupling rest on a further run, with no atom moved and the spins started along c. All the others leave it out.", "The hull is built from a list of measured and predicted phases of these elements, in the same method. Most of those were relaxed by a learned potential and then loosely by DFT, which in a few left the potential's cell as it was.", "In our tests the cohesive energies of 22 transition metals missed by 0.4 eV per atom on average, and a compound carries its elements' errors in proportion.", "The states at the Fermi level are averaged over about 0.1 eV.", "A label such as Sc1 counts that element's sites, in the structure's order.", "The formation energy is relative to hcp Sc (ferromagnetic in r²SCAN, unlike the real metal; the moments lower that metal by about 40 meV per Sc atom), bcc Ta and O₂ molecules.", "Our list of phases has no other structure of this formula, so none was compared.", "Without a U, r²SCAN can turn an insulating oxide or halide with moments into a metal.", "r²SCAN can give a metal moments that are too large, or that the real one lacks, and can choose the wrong order."], "structure": {"cell": {"a": 8.858, "c": 4.58}, "sites": [["Sc", "1a", 0, 0, 0], ["Sc", "2d", "1/3", "2/3", 0.4942], ["Ta", "3e", 0.6423, 0, 0], ["Ta", "3f", 0.3097, 0, 0.5], ["O", "6g", 0.1006, 0.5382, 0.743], ["O", "6g", 0.1099, 0.8752, 0.7661], ["O", "6g", 0.2066, 0.7778, 0.2619]], "relaxed_in": "r²SCAN", "before_relaxation": {"source": "a calculated one from the Alexandria database", "space_group": "P321", "cell": {"a": 8.95, "c": 4.593}, "sites": [["Sc", "1a", 0, 0, 0], ["Sc", "2d", "1/3", "2/3", 0.4988], ["Ta", "3e", 0.6457, 0, 0], ["Ta", "3f", 0.3123, 0, 0.5], ["O", "6g", 0.0995, 0.5387, 0.7431], ["O", "6g", 0.1103, 0.8758, 0.7645], ["O", "6g", 0.209, 0.7791, 0.2625]]}}, "values": {"formation_energy_eV_per_atom": -3.184, "energy_above_hull_meV_per_atom": 101, "cohesive_energy_eV_per_atom": 7.29, "band_gap_eV": 0.0, "states_at_fermi_level_per_eV_per_atom": 0.33, "unenhanced_sommerfeld_coefficient_mJ_per_K2_per_mol_of_atoms": 0.78, "density_g_per_cm3": 8.05, "volume_Å3_per_atom": 11.53, "magnetic_order": "ferromagnetic", "kind_of_order_is_decided_in_this_method": true, "net_moment_μB_per_formula_unit": 0.95, "formation_energy_with_spin_orbit_eV_per_atom": -3.183, "band_gap_with_spin_orbit_eV": 0.0, "states_at_fermi_level_with_spin_orbit_per_eV_per_atom": 0.35, "dimensions_of_bonding": 3, "is_polar": false, "nearest_neighbours_Å": {"Ta–O": 1.96, "Sc–O": 2.1}, "neighbours": {"Sc1 and Sc2": "6 O at 2.10 to 2.12 Å [ScO₆ octahedron, angles 81 to 97°]", "Ta1 and Ta2": "6 O at 1.96 to 2.08 Å [TaO₆ octahedron, angles 81 to 104°]", "O1, O2 and O3": "2 Ta at 1.96 to 2.08 Å and 1 Sc at 2.10 to 2.12 Å"}, "shortest_distances_of_other_pairs_Å": {"Sc–Ta": 3.06, "Ta–Ta": 3.73}, "lowest_mixture_of_other_formulas": [{"formula": "ScTaO4", "space_group": "P2/c", "share_of_atoms": 0.667, "formation_energy_eV_per_atom": -3.481, "structure_is_from": "the Materials Project"}, {"formula": "Ta2O5", "space_group": "C2/c", "share_of_atoms": 0.233, "formation_energy_eV_per_atom": -3.09, "structure_is_by_analogy": true}, {"formula": "Ta4O5", "space_group": "P4_2/nmc", "share_of_atoms": 0.1, "formation_energy_eV_per_atom": -2.428, "structure_is_by_analogy": true}], "energy_above_that_mixture_meV_per_atom": 101}, "notes_on_the_results": {"notes": ["Through its 6 O, each Sc shares edges with 3 Ta, and corners with 6 Ta. Through its 6 O, Ta1 shares an edge with 1 Sc, and corners with 4 Sc and 6 Ta (Ta–O–Ta 135 to 137°). Through its 6 O, Ta2 shares edges with 2 Sc, and corners with 2 Sc and 6 Ta (Ta–O–Ta 135 to 137°).", "Its Fermi level lies about 0.5 eV above a gap of about 3.6 eV, with 3 electrons between them for every 27 atoms."]}, "run_times": {"relaxation_and_ground_state": ["The learned potential PET-MAD, first guess at the structure, which DFT may not use (27 atoms): 15 s on 4 vCPUs (Intel Xeon).", "r²SCAN single point, 8 runs (27 atoms): from 12 s (84 k-points, light settings) to 5.2 min (360 k-points) on 4 vCPUs, summing to 13 min.", "r²SCAN single point, 6 runs (spin-polarised): from 11 s (27 atoms, 128 k-points, light settings) to 4.1 min (108 atoms, 32 k-points, light settings) on 16 vCPUs, summing to 6.7 min.", "r²SCAN single point, 2 runs (54 atoms, spin-polarised): 4 s (42 k-points, light settings) and 6 s (180 k-points) on one H100 GPU.", "r²SCAN relaxation, 2 runs (27 atoms, 180 k-points): 18 s (7 steps) and 58 s (spin-polarised, 6 steps) on 16 vCPUs (AMD EPYC).", "r²SCAN single point with band energies, 2 runs (27 atoms, 360 k-points, spin-polarised): 32 s (bands at 13 k-points) and 4.0 min (bands at 120 k-points) on 16 vCPUs.", "r²SCAN single point with density of states (27 atoms, 84 k-points, 672-point k-mesh for the density of states, spin-polarised): 29 s on 16 vCPUs (AMD EPYC).", "r²SCAN+SOC single point with density of states (27 atoms, 84 k-points, 672-point k-mesh for the density of states): 4.3 min on 16 vCPUs (AMD EPYC 9R05).", "Together these used 5.5 vCPU-hours and 11 s of an H100."]}}